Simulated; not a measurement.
{"formula": "Ba2Mn2O5", "space_group": "Pbam", "property": "band gap and magnetic moments under pressure", "method": {"name": "r²SCAN+U (U = 1.7 eV on Mn), from cells of slightly less and more volume with the shape and atoms relaxed, at 0 K", "program": "dft", "known_error": "In our tests of r²SCAN on nine mostly stiff crystals without moments, the gap's dE/d ln V was on average 1.0 eV from the measured one and its dE/dP 7 meV per GPa, though a soft crystal's error per GPa can be many times that, and those tests say nothing of a magnet's slopes."}, "notes": ["The remaining notes are on the crystal's structure and ground state.", "In our tests on oxides, the gap in r²SCAN with a U missed measured ones by 0.5 eV on average, and was about as often too wide as too narrow.", "r²SCAN+U can choose the wrong magnetic order, or give one to a crystal that really has none."], "caution": "Some of these results are doubtful; see the notes after them.", "values": {"gap_slope_with_pressure_meV_per_GPa": 7.8, "gap_slope_with_log_volume_eV": -0.91, "least_direct_gap_slope_with_log_volume_eV": -1.06, "log_moment_slope_with_log_volume": 0.23, "hydrostatic_bulk_modulus_GPa": 117}, "structure": {"cell": {"a": 5.757, "b": 11.357, "c": 3.884}, "sites": [["Ba", "4g", 0.2431, 0.1316, 0], ["Mn", "4h", 0.2288, 0.872, 0.5], ["O", "2b", 0, 0, 0.5], ["O", "4g", 0.2373, 0.3887, 0], ["O", "4h", 0.0193, 0.2642, 0.5]], "relaxed_in": "r²SCAN+U (U = 1.7 eV on Mn)", "starting_structure": "a guess, made by putting other elements into another crystal's structure, and relaxing or resizing it with learned potentials"}, "ground_state": {"method": "r²SCAN+U", "program": "dft", "energy_above_hull_meV_per_atom": 22, "band_gap_eV": 1.8, "magnetic_order": "antiferromagnetic"}, "notes_on_the_results": {"notes": ["With 2% less and more volume (steps of 0.02 in ln V), and the shape and atoms relaxed, in the same magnetic order, the pressure changes by +2.45 and −2.23 GPa, which is a bulk modulus of 117 GPa. Each 1% of volume changes a by 0.40%, b by 0.33% and c by 0.27%.", "The r²SCAN+U gap changes by +19 meV when squeezed and by −18 meV when stretched, so dE/d ln V is −0.91 eV and dE/dP is 7.8 meV per GPa.", "The least direct gap changes by +22 meV when squeezed and by −21 meV when stretched, so its dE/d ln V is −1.06 eV and its dE/dP is 9.1 meV per GPa.", "The integral of the spin density's size, which is 0.90 μB per atom, changes by −0.47% when squeezed and by +0.47% when stretched, so d ln m/d ln V is 0.23.", "A slope of under 1 eV in the volume is within the method's error, so even its sign is unsure.", "The remaining notes are on the crystal's structure and ground state.", "The crystal lies 22 meV per atom above another structure of this formula, one from our own calculations in space group Ama2.", "In rougher runs, whose k-points may differ, another magnetic order has nearly the lowest one's energy, and a gap in r²SCAN+U that is about 1.0 eV narrower."]}, "run_times": {"this_property": ["r²SCAN+U relaxation in a fixed cell, 6 runs (36 atoms, 80 k-points, spin-polarised): from 34 s (1 step) to 82 s (5 steps) on 16 vCPUs (AMD EPYC), summing to 5.9 min.", "r²SCAN+U single point with band energies, 3 runs (36 atoms, 80 k-points, bands at 36 k-points, spin-polarised): 44 to 48 s each on 16 vCPUs (AMD EPYC), summing to 2.3 min.", "Together these used 2.2 vCPU-hours."]}}